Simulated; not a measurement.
{"material": "amorphous Nb₂O₅ on monolayer WS₂", "family": "amorphous insulators on monolayer channels", "design": {"channel": "WS2", "host": "Nb", "guest": null, "share": 0.4, "nitrogen": 0}, "what": "one periodic stack of amorphous Nb₂O₅ and monolayer WS₂, with two interfaces", "formula": "Nb32W12H8O84S24", "method": "A stack is periodic, with one perfect trigonal prismatic sheet of 12 formula units between the two faces of a film of the insulator. The film was melted and quenched alone by the learned potential PET-MAD, with every mass set to 25 u, and four hydrogens on each face, which extra anions balance (two H₂O in an oxide). Restraints kept it within 21 Å, the anions apart, and each hydrogen on an anion near its face. That potential, with D3's dispersion, laid the sheet on the film and set the stack's height. Then r²SCAN+rVV10 relaxed its atoms for up to about eight steps at Γ, and r²SCAN at one other k-point lined up the sheet and the film's middle by the potentials at their atoms. The insulator's edges are medians over 6 cells of the glass alone, which PET-MAD quenched and r²SCAN relaxed. They are from PBE0 with 1/ε∞ of exact exchange, in one snapshot of PET-MAD's zero-point and 300 K vibrations. The sheet is cut from the 2H crystal, as r²SCAN+rVV10 relaxes that. Its edges are the free sheet's in HSE06, each moved as spin–orbit coupling moves r²SCAN's. The code is our DFT code, but for the crystal, the spin–orbit shifts and the glass's ε∞, which are VASP's.", "check_against_measurements": {"summary": "This method failed its check, against 20 barriers for holes by photoemission on MoS₂ and WS₂ of one or more layers. A change of insulator was 1.31 eV off (root mean square), where 0.5 was allowed and predicting no change gives 1.28. The values were 1.0 eV off, and the worst, one each of TiO₂ and ZnO, 2.5 eV. Three changes of channel on silica were 0.95 eV off, against 0.57. Six conduction edges by internal photoemission were from 0.4 eV too low to 1.4 eV too high. These figures are from before hydrogen was tethered to the anions in the melt. The channel's gap, which the barrier for electrons subtracts, is unchecked, as are the density, the permittivity and the bonds.", "properties": {}}, "caveats": ["The barriers rest on the dipoles of the film's faces, which the potential and the assumed amount of hydrogen set, and the standard errors leave that out. The potential feels no long-range field, and nothing keeps a film unpolarised. So a stack's barriers are for the film's middle, between faces whose own can differ by 2 eV. An insulator that is grown on a sheet may meet it quite differently, and its screening of the sheet's gap isn't included.", "A stack has a gap if r²SCAN gives it over 0.3 eV at its one k-point. The others are averaged in, and the mean is unsound if they are the majority.", "By our own rule, a cell is partly crystallised if its cations' strongest Bragg peak is over half a perfect crystal's. Glassy ones have 0.15 to 0.4 of it, and some lie between.", "The hybrid's gaps of these glasses can miss those of real films by about 2 eV either way. Silica's is 9.9 eV against a measured 8.9 (Afanas'ev and Stesmans, 2000).", "The quick quench leaves defects in some films, such as molecules of water, or silicon with under four anions."], "this_stack": {"electron_barrier_ev": 0.404, "hole_barrier_ev": 2.775, "r2scan_gap_at_one_k_point_ev": 1.969}, "mean_of_all_stacks": {"electron_barrier_ev": -0.037, "hole_barrier_ev": 3.216, "percent_with_a_gap": 100.0}, "partly_crystallised": false, "strongest_bragg_peak_of_the_cations": 0.358, "closest_pair_across_without_hydrogen": {"atoms": "S–O", "angstrom": 2.99}, "hydrogens_on_no_anion": 0, "oxygens_with_two_or_more_hydrogens": 2, "quench_ps": 14.7, "structure_from_learned_potential": {"lattice_angstrom": [[10.97, 0.0, 0.0], [-5.485, 9.5, 0.0], [0.0, 0.0, 25.598]], "sites_fractional": [["W", 0.1549, 0.6728, 0.0539], ["S", 0.8203, 0.3397, 0.9919], ["S", 0.821, 0.3389, 0.1144], ["W", 0.3212, 0.0066, 0.0539], ["S", 0.9866, 0.6712, 0.9939], ["S", 0.9876, 0.6731, 0.1149], ["W", 0.1551, 0.175, 0.053], ["S", 0.8212, 0.839, 0.9922], ["S", 0.8204, 0.8403, 0.1143], ["W", 0.3211, 0.5061, 0.0532], ["S", 0.9876, 0.1732, 0.9917], ["S", 0.987, 0.1732, 0.1127], ["W", 0.4878, 0.84, 0.0537], ["S", 0.155, 0.5075, 0.9921], ["S", 0.1542, 0.5059, 0.1143], ["W", 0.4873, 0.3396, 0.0533], ["S", 0.1544, 0.0076, 0.9937], ["S", 0.1531, 0.0071, 0.114], ["W", 0.6543, 0.6729, 0.0533], ["S", 0.3218, 0.3406, 0.9918], ["S", 0.3209, 0.3399, 0.1144], ["W", 0.82, 0.0058, 0.0527], ["S", 0.4882, 0.6738, 0.9923], ["S", 0.4878, 0.6736, 0.1144], ["W", 0.6542, 0.1729, 0.0532], ["S", 0.3212, 0.8398, 0.993], ["S", 0.3208, 0.84, 0.1147], ["W", 0.8194, 0.5046, 0.0539], ["S", 0.4865, 0.1723, 0.9923], ["S", 0.4877, 0.1732, 0.1145], ["W", 0.9866, 0.8396, 0.0538], ["S", 0.6546, 0.5062, 0.9924], ["S", 0.6536, 0.5066, 0.1146], ["W", 0.9874, 0.3403, 0.0527], ["S", 0.6529, 0.0056, 0.9919], ["S", 0.6546, 0.0068, 0.1143], ["Nb", 0.5122, 0.7721, 0.6007], ["Nb", 0.8872, 0.8657, 0.4281], ["O", 0.2803, 0.6463, 0.3251], ["O", 0.9895, 0.6795, 0.785], ["O", 0.5652, 0.8991, 0.658], ["O", 0.1977, 0.8694, 0.3255], ["O", 0.1871, 0.3763, 0.6762], ["O", 0.0427, 0.9898, 0.659], ["O", 0.1789, 0.6046, 0.7962], ["O", 0.2053, 0.9193, 0.5381], ["O", 0.3316, 0.3955, 0.7714], ["Nb", 0.1842, 0.2317, 0.819], ["O", 0.4793, 0.8519, 0.8173], ["O", 0.6477, 0.5924, 0.7752], ["Nb", 0.8661, 0.5389, 0.3677], ["O", 0.8787, 0.8572, 0.791], ["O", 0.4748, 0.5394, 0.4224], ["O", 0.0817, 0.6405, 0.3963], ["Nb", 0.6762, 0.2658, 0.7645], ["O", 0.326, 0.0743, 0.6354], ["O", 0.0008, 0.0676, 0.5543], ["Nb", 0.0943, 0.2375, 0.5074], ["Nb", 0.8877, 0.9461, 0.6034], ["O", 0.3692, 0.1939, 0.412], ["O", 0.1358, 0.8434, 0.8989], ["Nb", 0.1763, 0.5328, 0.4611], ["O", 0.6507, 0.4146, 0.3612], ["Nb", 0.458, 0.2995, 0.3521], ["O", 0.9336, 0.8019, 0.5801], ["O", 0.4773, 0.9099, 0.3519], ["O", 0.3851, 0.6116, 0.6308], ["O", 0.3614, 0.265, 0.851], ["O", 0.8762, 0.2828, 0.6414], ["O", 0.8839, 0.7344, 0.8711], ["Nb", 0.3334, 0.7756, 0.772], ["O", 0.8883, 0.5928, 0.5289], ["Nb", 0.19, 0.9326, 0.6781], ["Nb", 0.3606, 0.5498, 0.3627], ["O", 0.2532, 0.4544, 0.5015], ["O", 0.8211, 0.7593, 0.6966], ["O", 0.6811, 0.8438, 0.8652], ["O", 0.4013, 0.6717, 0.7331], ["O", 0.8308, 0.1313, 0.8714], ["O", 0.0099, 0.9312, 0.2614], ["O", 0.5157, 0.4943, 0.6821], ["O", 0.3421, 0.6838, 0.4231], ["O", 0.6057, 0.1175, 0.8131], ["Nb", 0.0459, 0.8533, 0.8216], ["O", 0.8476, 0.0232, 0.6703], ["O", 0.5859, 0.5336, 0.522], ["O", 0.1019, 0.9405, 0.7455], ["O", 0.1099, 0.303, 0.8594], ["O", 0.4411, 0.1235, 0.5103], ["O", 0.0743, 0.9391, 0.4487], ["Nb", 0.3986, 0.0282, 0.5735], ["Nb", 0.9562, 0.063, 0.2949], ["Nb", 0.9967, 0.5199, 0.7608], ["O", 0.3988, 0.8611, 0.5779], ["Nb", 0.6917, 0.0043, 0.8263], ["O", 0.6757, 0.8299, 0.4258], ["Nb", 0.9167, 0.2332, 0.4034], ["O", 0.672, 0.3789, 0.8343], ["O", 0.0741, 0.5641, 0.5933], ["O", 0.9804, 0.1608, 0.2325], ["O", 0.8805, 0.3371, 0.7841], ["Nb", 0.0618, 0.4118, 0.6304], ["O", 0.8869, 0.9385, 0.3623], ["Nb", 0.5253, 0.4005, 0.8173], ["O", 0.853, 0.6926, 0.4034], ["Nb", 0.0719, 0.7163, 0.5568], ["O", 0.1083, 0.04, 0.845], ["O", 0.2322, 0.197, 0.4962], ["O", 0.7988, 0.4721, 0.727], ["O", 0.7814, 0.7692, 0.4955], ["Nb", 0.7518, 0.6272, 0.5609], ["O", 0.0886, 0.3198, 0.576], ["O", 0.7694, 0.9981, 0.7661], ["O", 0.283, 0.0149, 0.2169], ["O", 0.0556, 0.1545, 0.7577], ["O", 0.0005, 0.3517, 0.4723], ["O", 0.7389, 0.0855, 0.3982], ["Nb", 0.721, 0.7103, 0.8397], ["O", 0.9814, 0.2176, 0.3383], ["Nb", 0.3584, 0.4963, 0.7066], ["O", 0.6621, 0.1567, 0.7076], ["O", 0.4966, 0.7339, 0.5233], ["O", 0.1183, 0.7873, 0.6341], ["O", 0.3052, 0.9193, 0.4282], ["O", 0.5895, 0.1363, 0.6007], ["O", 0.8694, 0.3734, 0.3889], ["Nb", 0.7137, 0.5715, 0.6976], ["Nb", 0.6396, 0.9022, 0.3551], ["Nb", 0.1988, 0.0068, 0.2828], ["O", 0.251, 0.8868, 0.8138], ["O", 0.7456, 0.9809, 0.2932], ["Nb", 0.5757, 0.6719, 0.4746], ["O", 0.9694, 0.1167, 0.4523], ["O", 0.7485, 0.0084, 0.5825], ["O", 0.1781, 0.4284, 0.3962], ["O", 0.5706, 0.5507, 0.8699], ["O", 0.9103, 0.579, 0.3037], ["O", 0.4769, 0.9213, 0.228], ["O", 0.1607, 0.1361, 0.3169], ["O", 0.3838, 0.4118, 0.3264], ["Nb", 0.7051, 0.0931, 0.6405], ["Nb", 0.9377, 0.9808, 0.7276], ["Nb", 0.2763, 0.0477, 0.4637], ["O", 0.4134, 0.164, 0.3037], ["O", 0.5261, 0.3013, 0.7517], ["O", 0.6889, 0.7567, 0.5991], ["O", 0.307, 0.8762, 0.7166], ["O", 0.543, 0.7087, 0.339], ["O", 0.7337, 0.533, 0.6254], ["Nb", 0.2624, 0.7747, 0.3717], ["O", 0.1532, 0.6698, 0.5017], ["O", 0.0711, 0.5317, 0.697], ["H", 0.57, 0.9685, 0.2434], ["H", 0.4224, 0.8461, 0.2522], ["H", 0.9799, 0.1578, 0.1948], ["H", 0.368, 0.0066, 0.2173], ["H", 0.9302, 0.2062, 0.8691], ["H", 0.1454, 0.9224, 0.9199], ["H", 0.3043, 0.9274, 0.8453], ["H", 0.0684, 0.7608, 0.9187]]}, "structure_after_r2scan": {"lattice_angstrom": [[10.97, 0.0, 0.0], [-5.485, 9.5, 0.0], [0.0, 0.0, 25.598]], "sites_fractional": [["W", 0.1438, 0.6787, 0.0534], ["S", 0.8088, 0.3455, 0.991], ["S", 0.8094, 0.3444, 0.1141], ["W", 0.31, 0.012, 0.0533], ["S", 0.9749, 0.6763, 0.9931], ["S", 0.976, 0.6787, 0.1145], ["W", 0.1438, 0.1805, 0.0524], ["S", 0.8095, 0.8444, 0.991], ["S", 0.8094, 0.846, 0.1141], ["W", 0.3099, 0.5121, 0.0527], ["S", 0.9765, 0.1795, 0.9909], ["S", 0.9755, 0.1794, 0.1123], ["W", 0.4769, 0.8453, 0.0532], ["S", 0.1439, 0.5133, 0.9912], ["S", 0.1429, 0.5113, 0.1141], ["W", 0.4761, 0.3453, 0.0528], ["S", 0.1436, 0.0136, 0.9925], ["S", 0.1422, 0.013, 0.1139], ["W", 0.6431, 0.6785, 0.0528], ["S", 0.3106, 0.3465, 0.991], ["S", 0.3096, 0.3455, 0.1142], ["W", 0.809, 0.0113, 0.0519], ["S", 0.4768, 0.679, 0.9914], ["S", 0.4765, 0.6783, 0.1143], ["W", 0.6432, 0.1785, 0.0524], ["S", 0.3112, 0.8454, 0.9923], ["S", 0.3102, 0.8453, 0.1146], ["W", 0.8082, 0.5104, 0.0533], ["S", 0.4757, 0.1782, 0.9914], ["S", 0.4771, 0.1789, 0.1141], ["W", 0.9756, 0.8455, 0.053], ["S", 0.6429, 0.5114, 0.9916], ["S", 0.6422, 0.5116, 0.1144], ["W", 0.9761, 0.3465, 0.0521], ["S", 0.6419, 0.0112, 0.991], ["S", 0.6442, 0.0125, 0.1139], ["Nb", 0.5038, 0.763, 0.6], ["Nb", 0.8917, 0.8634, 0.4299], ["O", 0.2888, 0.6438, 0.3257], ["O", 0.9968, 0.6828, 0.783], ["O", 0.5726, 0.8978, 0.6543], ["O", 0.2088, 0.8682, 0.3268], ["O", 0.1882, 0.3664, 0.6768], ["O", 0.0436, 0.9887, 0.66], ["O", 0.1809, 0.6041, 0.799], ["O", 0.2062, 0.918, 0.5385], ["O", 0.3334, 0.3943, 0.7712], ["Nb", 0.1848, 0.2304, 0.818], ["O", 0.4784, 0.8502, 0.8195], ["O", 0.6497, 0.5917, 0.7748], ["Nb", 0.8752, 0.5354, 0.3705], ["O", 0.8778, 0.8522, 0.7907], ["O", 0.484, 0.5338, 0.4216], ["O", 0.0967, 0.6338, 0.3998], ["Nb", 0.6821, 0.2683, 0.7621], ["O", 0.3254, 0.0719, 0.6364], ["O", 0.0172, 0.0702, 0.5555], ["Nb", 0.1023, 0.2402, 0.5076], ["Nb", 0.8948, 0.9495, 0.6027], ["O", 0.3758, 0.187, 0.4109], ["O", 0.1346, 0.8442, 0.8995], ["Nb", 0.1824, 0.5355, 0.4606], ["O", 0.6612, 0.4112, 0.3617], ["Nb", 0.4686, 0.297, 0.3519], ["O", 0.9343, 0.8017, 0.5798], ["O", 0.4816, 0.9056, 0.3532], ["O", 0.3724, 0.6027, 0.6302], ["O", 0.362, 0.2562, 0.8474], ["O", 0.8852, 0.2851, 0.6413], ["O", 0.8845, 0.7292, 0.8705], ["Nb", 0.3335, 0.7735, 0.7737], ["O", 0.8884, 0.5921, 0.5303], ["Nb", 0.1898, 0.9293, 0.6794], ["Nb", 0.3654, 0.5434, 0.3624], ["O", 0.2629, 0.4594, 0.5011], ["O", 0.8212, 0.7571, 0.6967], ["O", 0.6837, 0.8429, 0.864], ["O", 0.4015, 0.6713, 0.7335], ["O", 0.8269, 0.1342, 0.8707], ["O", 0.0128, 0.9184, 0.2664], ["O", 0.5163, 0.4987, 0.6817], ["O", 0.3559, 0.6799, 0.4243], ["O", 0.6039, 0.1148, 0.8085], ["Nb", 0.0478, 0.852, 0.8223], ["O", 0.8476, 0.0208, 0.6702], ["O", 0.5833, 0.5364, 0.5231], ["O", 0.1031, 0.9412, 0.7462], ["O", 0.1143, 0.3043, 0.8588], ["O", 0.4426, 0.1226, 0.5118], ["O", 0.0792, 0.9394, 0.4496], ["Nb", 0.3974, 0.025, 0.575], ["Nb", 0.9607, 0.054, 0.2956], ["Nb", 0.0023, 0.5205, 0.7607], ["O", 0.3892, 0.8536, 0.5817], ["Nb", 0.6896, 0.0034, 0.8261], ["O", 0.6786, 0.8275, 0.4256], ["Nb", 0.9201, 0.2249, 0.4039], ["O", 0.6725, 0.3749, 0.8328], ["O", 0.075, 0.5629, 0.5946], ["O", 0.9849, 0.1453, 0.2323], ["O", 0.8834, 0.3374, 0.7835], ["Nb", 0.0709, 0.413, 0.6309], ["O", 0.889, 0.9348, 0.3633], ["Nb", 0.5264, 0.3982, 0.8161], ["O", 0.8665, 0.693, 0.4054], ["Nb", 0.0727, 0.7145, 0.5578], ["O", 0.1048, 0.0375, 0.8443], ["O", 0.238, 0.199, 0.493], ["O", 0.8086, 0.4756, 0.7253], ["O", 0.7783, 0.7651, 0.495], ["Nb", 0.75, 0.628, 0.5614], ["O", 0.0986, 0.323, 0.5757], ["O", 0.7694, 0.995, 0.7667], ["O", 0.2851, 0.0156, 0.2163], ["O", 0.0552, 0.1532, 0.757], ["O", 0.0106, 0.3494, 0.4719], ["O", 0.7402, 0.0823, 0.3985], ["Nb", 0.7221, 0.7083, 0.8398], ["O", 0.9869, 0.2108, 0.3392], ["Nb", 0.3577, 0.4949, 0.7068], ["O", 0.6698, 0.1601, 0.7053], ["O", 0.4962, 0.7368, 0.5237], ["O", 0.1131, 0.7838, 0.6354], ["O", 0.3094, 0.9129, 0.4309], ["O", 0.5899, 0.1288, 0.5994], ["O", 0.8802, 0.371, 0.3907], ["Nb", 0.7139, 0.5697, 0.6988], ["Nb", 0.6459, 0.8981, 0.355], ["Nb", 0.2062, 0.004, 0.283], ["O", 0.2538, 0.89, 0.8147], ["O", 0.7505, 0.9769, 0.2932], ["Nb", 0.571, 0.6701, 0.4734], ["O", 0.9696, 0.1105, 0.4542], ["O", 0.769, 0.0244, 0.58], ["O", 0.1893, 0.4261, 0.3966], ["O", 0.5689, 0.5461, 0.8683], ["O", 0.9256, 0.5768, 0.3073], ["O", 0.4717, 0.9179, 0.2295], ["O", 0.1678, 0.1347, 0.3152], ["O", 0.3936, 0.4088, 0.326], ["Nb", 0.7139, 0.0939, 0.6384], ["Nb", 0.9371, 0.9782, 0.7281], ["Nb", 0.2823, 0.0461, 0.4639], ["O", 0.4226, 0.1614, 0.3038], ["O", 0.5388, 0.3147, 0.7476], ["O", 0.6907, 0.7623, 0.5979], ["O", 0.3047, 0.8707, 0.7174], ["O", 0.5513, 0.7066, 0.3392], ["O", 0.731, 0.5338, 0.6256], ["Nb", 0.2739, 0.7755, 0.3721], ["O", 0.1563, 0.6677, 0.5034], ["O", 0.0852, 0.5321, 0.6986], ["H", 0.5662, 0.9702, 0.2436], ["H", 0.4238, 0.8385, 0.2529], ["H", 0.969, 0.1641, 0.1969], ["H", 0.3644, 0.9969, 0.217], ["H", 0.9273, 0.2056, 0.8691], ["H", 0.1487, 0.9267, 0.9197], ["H", 0.3071, 0.9279, 0.8464], ["H", 0.0632, 0.7639, 0.9196]]}, "definitions": "The barrier for holes is the channel's valence edge less the insulator's, and that for electrons is the insulator's conduction edge less the channel's. By our own rule, the glass's valence edge passes over one filled level for every 20 anions, which in oxides usually puts it 0.2 to 0.7 eV under the highest, and with nitrogen can put it further. Its conduction edge passes over up to as many empty levels that are spread over fewer than ten atoms.", "run_times": ["r²SCAN and HSE06 on the channel in our DFT code, 2 runs (3 to 12 atoms): 22 to 28 s each on 16 vCPUs (AMD EPYC, Intel Xeon).", "melt, quench and vibrations of the glass with PET-MAD, 6 runs (98 atoms): 1,696 to 1,790 s each on 4 vCPUs (Intel Xeon).", "r²SCAN relaxation of the glass in our DFT code, 6 runs (98 atoms): 217 to 749 s each on 16 vCPUs (AMD EPYC, Intel Xeon).", "levels of the glass in our DFT code, once with HSE06 and twice with dielectric-dependent PBE0, 6 runs (98 atoms): 242 to 459 s each on 16 vCPUs (AMD EPYC).", "melt and quench of the film with PET-MAD, 16 runs (124 atoms): 790 to 2,065 s each on 4 vCPUs (AMD EPYC, Intel Xeon).", "relaxation of the sheet on the film with PET-MAD and D3, 16 runs (160 atoms): 249 to 810 s each on 4 vCPUs (AMD EPYC, Intel Xeon).", "r²SCAN+rVV10 relaxation of the stack in our DFT code, 16 runs (160 atoms): 60 to 149 s each on 16 vCPUs (AMD EPYC, Intel Xeon)."]}